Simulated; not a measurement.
{"formula": "Co3InSnS2", "space_group": "R-3m", "property": "point defect", "of": {"defect": "Se on S's site"}, "method": {"name": "r²SCAN supercell at one k-point, searched from several starting structures in PBEsol, corrected for its size, and set against HSE06's band edges", "program": "VASP 6.6.1, with our DFT code for the band edges and the permittivity, and pydefect 0.10.1 for the correction", "known_error": "This sort of defect wasn't checked systematically, but donors' levels deeper than 0.1 eV were 0.4 eV from measured ones on average, and anion vacancies' 0.6 eV; formation energies were 0.5 eV off for Schottky and Frenkel pairs, nearly all in halides, and a like calculation of neutral oxygen vacancies was 0.8 eV off."}, "notes": ["Charges from +2 to −2 were calculated, in a supercell of 56 atoms whose images lie 10.5 Å apart. There, at one mean-value k-point, away from Γ, VASP relaxed 14 defect structures with PBEsol, and then, with r²SCAN, the best at each charge that the defect held. A relaxation stops, often at its first step in the second functional, once it is predicted to gain under 4 meV more in the first or 8 meV in the second, and that gain is counted. One that runs out of steps may have up to 50 meV left. The size correction (after Kumagai and Oba) uses a static permittivity of 51 to 52 by axis.", "An electron that might trap itself beside it wasn't sought. Only the nearest neighbours are listed, so longer bonds may be left out. HSE06 may make the gap of a non-magnetic compound of Co far too wide, as it does pyrite's by over 1 eV, so levels may lie nearer one edge or both than is given. The edges' error also passes into the formation energies of charged states, and of those with a shallow or localised carrier.", "The remaining notes are on the crystal's structure and ground state.", "r²SCAN puts the magnetic metals Cr, Fe and Co too low in energy beside many of their compounds, so this crystal's energy above the hull may be too high."], "caution": "Some of these results are doubtful; see the notes after them.", "structure": {"cell": {"a": 5.252, "c": 13.528}, "sites": [["Co", "9d", 0.5, 0, 0.5], ["In", "3a", 0, 0, 0], ["Sn", "3b", 0, 0, 0.5], ["S", "6c", 0, 0, 0.279]], "relaxed_in": "r²SCAN", "starting_structure": "a calculated one from the Materials Project"}, "values": {"host_band_gap_eV": 0.72, "stable_charges": [0], "transition_levels": [], "formation_energy_with_fermi_level_at_valence_band_top_eV": {"0": 0.39}, "formation_energy_with_fermi_level_in_mid_gap_eV": 0.39, "growth_for_these_energies": {"favours_the_defect": "most", "chemical_potentials_from_elements_at_0_K_eV": {"Se": -0.92, "S": -1.02}, "in_equilibrium_with": ["the phases into which the crystal would decompose, in its place", "solid In₄SnS₄ from the Materials Project", "solid In₄SnSe₄ from the Materials Project"]}}, "ground_state": {"method": "r²SCAN", "program": "our DFT code", "energy_above_hull_meV_per_atom": 34, "magnetic_order": "none"}, "notes_on_the_results": {"notes": ["Aligned by the mean electrostatic potential, HSE06's valence-band top lies 0.36 eV below r²SCAN's, and its conduction-band bottom 0.12 eV above r²SCAN's, whose gap is 0.24 eV with the supercell's settings. These values leave out spin–orbit coupling, which hardly changes the ground state's gap. Unless it is said below, a deep level stays put while those edges move, so its depth changes by that edge's shift.", "The defect is neutral at every Fermi level, with no level in the gap.", "At a charge of 0, it has 3 Co at 2.27 Å, where S had 3 Co at 2.15 Å.", "These energies put the crystal 34 meV per atom above its competing phases of other formulas, so it is taken as level with them, which narrows the chemical potentials' range or fixes them.", "The remaining notes are on the crystal's structure and ground state.", "In r²SCAN, a gap as narrow as this crystal's is often half the real one, or less."]}, "run_times": {"this_property": ["Our DFT code, r²SCAN single point (7 atoms, 108 k-points): 7 s on 4 vCPUs (AMD EPYC).", "Our DFT code, HSE06 single point with band energies, 2 runs (7 atoms, 5×5×5 k-mesh): 35 s (bands at 3 k-points) and 49 s (bands at 5 k-points) on 16 vCPUs (AMD EPYC).", "Our DFT code, HSE06 single point (7 atoms, 5×5×5 k-mesh): 21 s on 16 vCPUs (AMD EPYC).", "Our DFT code, r²SCAN single point with band energies (7 atoms, 6×6×6 k-mesh, bands at 4 k-points): 7 s on 4 vCPUs (AMD EPYC).", "Our DFT code, r²SCAN DFPT Γ-point phonons, permittivity and Born charges with their ground state (7 atoms, 7×7×7 k-mesh, further k-points of its own for the field's response): 45 s on 16 vCPUs (AMD EPYC).", "pydefect, finite-size charge corrections, 11 runs: 2 s each on 4 vCPUs (Intel Xeon), summing to 22 s.", "Its runs, timed or not, include those on the perfect crystal, and any on an element, but not those behind its hull of competing phases."]}}